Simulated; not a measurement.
{"formula": "Na2HgMnBr6", "space_group": "R3", "property": "refractive index and optical absorption", "method": {"name": "r²SCAN+U+rVV10 by independent particles, moved to HSE06's gap, without excitons, local fields, phonons or spin–orbit coupling", "program": "dft", "known_error": "We have no test on magnets, and in our tests on 54 other crystals with direct gaps over 1.2 eV, it missed the refractive index measured below the gap by 3% on average."}, "notes": ["In a magnet one shift for all transitions is crude, and those within an ion's own shell, which colour many such crystals, are missing. If p, d or f levels of Hg form a band edge, spin–orbit coupling mixes them, which can brighten a weak or forbidden transition, though not one that parity forbids, and can shrink the spread between polarisations.", "The onsets share the error of HSE06's gap. We have no test on such magnets, and in our tests on 44 magnetic insulators of 3d metals HSE06 missed the measured gap by 0.7 eV on average.", "The remaining notes are on the crystal's structure and ground state.", "In our tests on five chlorides and bromides, the gap in r²SCAN with a U was up to 1.5 eV too narrow.", "r²SCAN+U+rVV10 can choose the wrong magnetic order, or give one to a crystal that really has none."], "caution": "Some of these results are doubtful; see the notes after them.", "structure": {"cell": {"a": 7.139, "c": 18.875}, "sites": [["Na", "3a", 0, 0, 0], ["Na", "3a", 0, 0, 0.4939], ["Hg", "3a", 0, 0, 0.1995], ["Mn", "3a", 0, 0, 0.6954], ["Br", "9b", -0.0018, 0.3686, 0.4343], ["Br", "9b", 0.0431, 0.6866, 0.2702]], "relaxed_in": "r²SCAN+U+rVV10 (U = 1.7 eV on Mn)", "starting_structure": "a calculated one from the Alexandria database"}, "values": {"refractive_index_at_long_wavelengths": 2.0, "electronic_permittivity": 4.02, "refractive_index_at_589_nm": 2.12, "refractive_index_at_589_nm_by_polarisation": {"across c": 2.12, "along c": 2.13}, "birefringence_at_long_wavelengths": 0.005, "birefringence_at_589_nm": 0.019, "abbe_number": null, "onset_of_direct_absorption_at_1_per_μm_eV": 2.97, "onset_above_band_gap_eV": 0.61, "onset_of_direct_absorption_at_10_per_μm_eV": 3.16, "direct_absorption_at_589_nm_per_μm": 0, "efficiency_of_an_ideal_solar_cell_0.5_μm_thick_by_direct_absorption_percent": 5.2}, "ground_state": {"method": "r²SCAN+U+rVV10", "program": "dft", "energy_above_hull_meV_per_atom": 47, "magnetic_order": "antiferromagnetic"}, "notes_on_the_results": {"notes": ["Every transition is moved up by 0.60 eV, which makes the least direct gap 2.36 eV, as in HSE06. That is also its band gap.", "The transition across r²SCAN+U+rVV10's least direct gap is forbidden or nearly so: its Kane energy 2|p|²/m is under 0.01 eV. The first transition at that point whose mean Kane energy is 1 eV or more lies 0.69 eV higher.", "Direct absorption that is under 1 per μm, but can still matter in a thick piece, begins at the least direct gap of 2.36 eV.", "Some polarisation reaches 1 per μm at 2.90 eV, and at 3.02 eV all of them do, a spread of 0.12 eV. By axis, it is first reached at 2.98 eV across c and 2.95 eV along c.", "Up to 9 eV, the mean ε₂, smoothed by 0.1 eV, has peaks of 3.0 at 4.0 eV, 2.9 at 5.9 eV and 3.9 at 8.2 eV.", "The mean index rises by 0.1256 from 656 to 486 nm, for an Abbe number of 8.9, which doesn't count, since the crystal absorbs at or near those wavelengths.", "Sunlight (AM1.5G) offers 8.1 mA/cm² above the band gap of 2.36 eV, of which a film 500 nm thick on a mirror, with no reflection at its front, absorbs 2.8. With only the radiative loss of a perfect absorber with that gap, a film's efficiency would be 5.2%.", "The order of its spins splits polarisations that the given structure makes alike, so the spread of the onsets is unsure, and the birefringence may owe something to that order."]}, "run_times": {"this_property": ["HSE06 single point with band energies (20 atoms, 18 k-points, bands at 6 k-points, spin-polarised): 1.8 min on 32 vCPUs (Intel Xeon).", "r²SCAN+U+rVV10 single point with independent-particle optics (20 atoms, 100 k-points, 204 bands, k·p interpolation between the k-points, spin-polarised): 4.3 min on 16 vCPUs (Intel Xeon).", "r²SCAN+U+rVV10 single point with independent-particle optics (20 atoms, 100 k-points, 1 k-point for the optics, 47 empty bands, spin-polarised): 1.8 min on 16 vCPUs (Intel Xeon).", "Together these used 2.6 vCPU-hours."]}}